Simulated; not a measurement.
{"formula": "PuS2I2", "space_group": "C2/m", "property": "band gap", "method": {"name": "HSE06, without phonons or spin–orbit coupling", "program": "dft", "known_error": "We have no test on such magnets, and in our tests on four magnetic dioxides of actinides HSE06 missed the measured gap by 0.3 eV on average."}, "notes": ["Whether the gap is direct is judged in the zone of the magnetic cell, which is twice as large as the crystal's primitive cell and folds its bands.", "Spin–orbit coupling, which is left out, splits a partly filled f shell, and may change this gap markedly.", "The remaining notes are on the crystal's structure and ground state.", "A partly filled 5f shell has several states in r²SCAN, and a calculation can end in one that is up to 0.1 eV per atom above the lowest, with another gap and another ranking of the magnetic orders.", "r²SCAN puts the filled 5f levels of plutonium too high and the empty ones too low, so the real gap may be much wider than r²SCAN's, as it was by 1.5 to 2 eV in our tests of three dioxides.", "r²SCAN+rVV10 can choose the wrong magnetic order, or give one to a crystal that really has none."], "caution": "The crystal's structure or ground state is in some doubt; see the notes after the results.", "values": {"band_gap_eV": 1.34, "gap_type": "indirect, but nearly direct", "least_direct_gap_eV": 1.36, "band_gap_with_spin_orbit_eV": null}, "structure": {"cell": {"a": 7.628, "b": 12.81, "c": 7.48, "beta": 110.29}, "sites": [["Pu", "4g", 0, 0.1444, 0], ["S", "4i", 0.1087, 0, 0.2897], ["S", "4i", 0.2837, 0, 0.1358], ["I", "8j", 0.2472, 0.1842, 0.7482]], "relaxed_in": "r²SCAN+rVV10", "starting_structure": "a calculated one from the Alexandria database"}, "ground_state": {"method": "r²SCAN+rVV10", "program": "dft", "energy_above_hull_meV_per_atom": 0, "band_gap_eV": 0.69, "band_gap_with_spin_orbit_eV": 0.59, "magnetic_order": "antiferromagnetic", "kind_of_order_is_decided_in_this_method": false}, "notes_on_the_results": {"notes": ["HSE06 with spin–orbit coupling isn't set up here for magnets. The change that the coupling makes in r²SCAN+rVV10 would leave a gap of 1.24 eV, but what it does to this partly filled shell there needn't hold in HSE06.", "The remaining notes are on the crystal's structure and ground state.", "The ground state's moments on plutonium are the spins alone, without the orbital moments that spin–orbit coupling brings. The real moments on plutonium, and their order, may be quite different, or they may vanish.", "The magnetic order is undecided, since the lowest states are too close to rank with confidence.", "The gap depends on the order: in r²SCAN+rVV10 and on the same k-points, another state, with a net moment of 4.0 μB per formula unit, has a gap that is 0.06 eV narrower."]}, "run_times": {"this_property": ["HSE06 single point with band energies, 2 runs (20 atoms, 12 k-points, bands at 4 k-points, spin-polarised): 54 to 78 min each on 32 vCPUs (Intel Xeon).", "PBEsol+U single point, 2 runs (20 atoms, 4 k-points, spin-polarised): 23 s to 4.0 min each on 4 vCPUs (AMD EPYC).", "PBEsol+U search for the lowest filling of the orbitals (20 atoms, 4 k-points, spin-polarised, light settings): 3.9 min on 4 vCPUs (AMD EPYC).", "Together these used 71 vCPU-hours."]}}